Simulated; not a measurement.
{"formula": "Y2GeO5", "space_group": "P2_1/c", "property": "lattice thermal conductivity", "of": {"temperature_K": 600}, "method": {"name": "the phonons' Boltzmann equation with three-phonon, four-phonon and isotope scattering, and wave-like tunnelling between branches, on forces from r²SCAN", "program": "The DFT code, phono3py 4.13 and FourPhonon 1.3, with our own scripts for the force constants", "known_error": "In our test of r²SCAN near 300 K on 7 crystals with such strongly damped phonons, it was typically a factor of 1.4 from the measured value, and mostly too low."}, "notes": ["The crystal is taken as perfectly ordered, and any mixing of its elements on one kind of site, as in a solid solution, would usually lower the conductivity, and greatly if their masses differ widely.", "The conductivity is a mean over directions, for the perfect lattice as it is at 0 K, whether or not that survives to this temperature.", "The force constants were fitted to the forces in 70 randomly displaced supercells, with Born charges found by perturbation theory with r²SCAN.", "The strongest bonds set the cubic forces' share, which says little of a loosely held atom.", "The carriers' medians are weighted by the heat that each mode carries, and that of the free path needn't be the product of the other two. These medians follow whichever modes still carry the heat, so more scattering can raise them.", "Branches are counted from the lowest at each wavevector.", "The phonons' mesh has 175 wavevectors, and a listed mode's share of the heat is that of all its equivalent wavevectors together. The modes nearest Γ also stand for the longer waves that the mesh misses, so their shares, and those of the lowest frequencies, depend on the mesh.", "Tunnelling between branches is in the conductivity, and is left out of the shares of the heat and of the medians.", "An element's sites are numbered in the order in which the structure lists them.", "Wavevectors q are in the reciprocal axes of the conventional cell.", "The remaining notes are on the crystal's structure and ground state.", "The gap in r²SCAN is typically 20 to 30% too narrow, by our tests."], "caution": "Some of these results are doubtful; see the notes after them.", "structure": {"cell": {"a": 9.33, "b": 6.914, "c": 6.77, "beta": 99.67}, "sites": [["Y", "4e", 0.0303, 0.1193, 0.2299], ["Y", "4e", 0.3496, 0.142, 0.9911], ["Ge", "4e", 0.2993, 0.6009, 0.9911], ["O", "4e", 0.105, 0.1206, 0.918], ["O", "4e", 0.1092, 0.6462, 0.9743], ["O", "4e", 0.2817, 0.0673, 0.2877], ["O", "4e", 0.3617, 0.0717, 0.6724], ["O", "4e", 0.4017, 0.691, 0.4921]], "relaxed_in": "r²SCAN", "starting_structure": "a calculated one from the Alexandria database"}, "values": {"conductivity_W_per_m_K": 2.5, "conductivity_by_axis_W_per_m_K": {"a": 1.9, "b": 3.0, "c": 2.6}, "isotopically_pure_conductivity_W_per_m_K": 2.5, "conductivity_in_100_nm_grains_W_per_m_K": 2.1, "conductivity_by_axis_within_one_100_nm_grain_W_per_m_K": {"a": 1.6, "b": 2.5, "c": 2.2}, "frequency_below_which_heat_is_carried_in_100_nm_grains_cm-1": {"50%": 68, "90%": 217}, "percent_of_heat_by_the_lowest_three_branches_in_100_nm_grains": 69, "lattice_thermal_diffusivity_mm2_per_s": 0.87, "isochoric_heat_capacity_MJ_per_m3_K": 2.85, "heat_carriers": {"median_free_path_nm": 17, "median_speed_km_per_s": 3.2, "median_lifetime_ps": 4.0, "percent_of_heat_capacity_that_carries_half_the_heat": 0.5}, "frequency_below_which_heat_is_carried_cm-1": {"50%": 60, "90%": 184}, "percent_of_heat_by_frequency_cm-1": {"0 to 50": 38, "50 to 100": 41, "100 to 150": 7, "150 to 200": 5, "200 to 250": 2, "250 to 300": 1, "300 to 350": 1, "over 350": 5}, "percent_of_heat_by_branch": {"1": 29, "2": 29, "3": 17, "4": 4, "5": 2, "6": 1, "7 to 96": 19}, "modes_that_carry_the_most_heat": [{"branch": 3, "at": "q = (0, 1/5, 0)", "equivalent_wavevectors": 2, "frequency_cm-1": 68, "speed_km_per_s": 6.5, "lifetime_ps": 6.0, "percent_of_heat": 3.8}, {"branch": 2, "at": "q = (0, 1/5, 0)", "equivalent_wavevectors": 2, "frequency_cm-1": 35, "speed_km_per_s": 3.5, "lifetime_ps": 20, "percent_of_heat": 3.5}, {"branch": 1, "at": "q = (0, 0, 1/7)", "equivalent_wavevectors": 2, "frequency_cm-1": 17, "speed_km_per_s": 3.2, "lifetime_ps": 34, "percent_of_heat": 3.3}, {"branch": 2, "at": "q = (0, 0, 1/7)", "equivalent_wavevectors": 2, "frequency_cm-1": 25, "speed_km_per_s": 3.5, "lifetime_ps": 26, "percent_of_heat": 3.1}, {"branch": 1, "at": "q = (1/5, 0, −1/7)", "equivalent_wavevectors": 2, "frequency_cm-1": 34, "speed_km_per_s": 3.6, "lifetime_ps": 22, "percent_of_heat": 2.8}, {"branch": 1, "at": "q = (0, 1/5, 1/7)", "equivalent_wavevectors": 4, "frequency_cm-1": 38, "speed_km_per_s": 3.5, "lifetime_ps": 10, "percent_of_heat": 2.7}, {"branch": 2, "at": "q = (1/5, 0, 0)", "equivalent_wavevectors": 2, "frequency_cm-1": 25, "speed_km_per_s": 3.4, "lifetime_ps": 23, "percent_of_heat": 2.6}, {"branch": 3, "at": "q = (0, 1/5, 1/7)", "equivalent_wavevectors": 4, "frequency_cm-1": 79, "speed_km_per_s": 5.8, "lifetime_ps": 3.6, "percent_of_heat": 2.6}], "heat_capacity_weighted_anharmonic_linewidth_percent_of_frequency": 4.3, "cubic_forces_at_classical_thermal_displacements_percent_of_harmonic": 21, "four_phonon_percent_of_heat_carrying_phonons_scattering": 10, "tunnelling_percent_of_conductivity": 29}, "ground_state": {"method": "r²SCAN", "program": "dft", "energy_above_hull_meV_per_atom": 0, "magnetic_order": "none"}, "notes_on_the_results": {"notes": ["The conductivity would be 8% higher without four-phonon scattering, and unchanged in the relaxation-time approximation.", "Our own correction for the longest sound waves, which phono3py's mesh samples poorly, gives 13% of the conductivity.", "The grains' walls are taken to scatter every phonon. The conductivity in grains includes 0.73 W/(m K) of tunnelling, which was calculated again with the walls' scattering added to the modes' widths. The values by axis within one grain include tunnelling.", "Tunnelling isn't calculated again for the mean values without four-phonon scattering and with one isotope of each element, but is held at 0.73 W/(m K).", "By the fitted force constants, the lowest optical mode at Γ is 76 cm⁻¹, moving the atoms mostly along c, with 52% of its kinetic energy on Y (51% on Y2), 29% on Ge and 19% on O; and the lowest mode of the waves that double the cell, at q = (1/2, 0, 0), is 23 cm⁻¹, moving the atoms mostly along c, with 58% of its kinetic energy on Y (29% on Y2 and 29% on Y1), 21% on Ge and 21% on O. Under 40 cm⁻¹ the fit can be off by tens of cm⁻¹, and can hide a weak instability. A mode can be low because its atoms are heavy, so these shares needn't show which atom is held most loosely.", "At 600 K its phonons are strongly damped. Heat then also shifts their frequencies, which is left out, and can change the value by a third or more.", "A separate calculation of its harmonic spectrum, by frozen waves, found no imaginary mode at its own wavevectors."]}, "run_times": {"this_property": ["Drawing of randomly displaced supercells: 4 s on 4 vCPUs (Intel Xeon).", "r²SCAN single point, 74 runs: from 11 s (96 atoms, 4 k-points) to 44 s (160 atoms, 6 k-points) on 16 vCPUs (AMD EPYC), summing to 25 min.", "r²SCAN DFPT permittivity and Born charges with their ground state (32 atoms, 24 k-points, further k-points of its own for the field's response): 27 s on 16 vCPUs (AMD EPYC).", "phono3py and FourPhonon, phonon Boltzmann transport with three-phonon scattering and randomly sampled four-phonon processes, after a fit of force constants to given forces (32 atoms, 175 three-phonon q-points): 9.6 min on 16 vCPUs (AMD EPYC).", "Together these used 9.4 vCPU-hours."]}}